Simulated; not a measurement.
{"formula": "ScCo2CP", "space_group": "Cmcm", "property": "electric field gradients and quadrupole couplings", "method": {"name": "r²SCAN", "program": "dft", "known_error": "In our tests on 74 crystals, none a known magnet or with a U, 83 quadrupole couplings lay typically 10% from the measured ones, but small ones can be far off, and in four salts with nearly degenerate d orbitals Fe's Mössbauer splittings were mostly 1.6 to 3 times too large."}, "notes": ["The gradients are for atoms at rest. Vzz is the tensor's principal value of largest size. A coupling is the size of eQVzz/h, for the isotope's tabulated quadrupole moment Q (Stone, IAEA, INDC(NDS)-0833, 2021).", "The gradients are those of the magnetic state, whose order, uneven filling of the orbitals or slight distortion can give a site a gradient or an asymmetry that the structure's symmetry forbids. Where it makes a site's atoms differ, the largest is given. An NQR line leaves out the hyperfine field of that order, which would split it.", "The remaining notes are on the crystal's structure and ground state.", "r²SCAN puts the magnetic metals Cr, Fe and Co too low in energy beside many of their compounds, so one that has been made can seem unstable, most of all where that element is among its competing phases."], "caution": "Some of these results are doubtful; see the notes after them.", "structure": {"cell": {"a": 3.461, "b": 10.409, "c": 6.409}, "sites": [["Sc", "4c", 0, 0.4643, 0.25], ["Co", "8f", 0, 0.1651, 0.053], ["C", "4a", 0, 0, 0], ["P", "4c", 0, 0.7339, 0.25]], "relaxed_in": "r²SCAN", "starting_structure": "a calculated one, made by putting other elements into a structure from the Materials Project or the Crystallography Open Database and relaxing it with the learned potential PET-OMat"}, "values": {"sites": {"Sc": {"Vzz_1e21_V_per_m2": 3.05, "asymmetry": 0.13, "Vzz_axis": "along b", "isotope": "45Sc", "quadrupole_coupling_size_MHz": 16.2, "highest_NQR_line_MHz": 3.47}, "Co": {"Vzz_1e21_V_per_m2": -2.19, "asymmetry": 0.95, "isotope": "59Co", "quadrupole_coupling_size_MHz": 22.2, "highest_NQR_line_MHz": 4.3}, "C": {"Vzz_1e21_V_per_m2": -2.34, "asymmetry": 0.75}, "P": {"Vzz_1e21_V_per_m2": 2.25, "asymmetry": 0.36}}}, "ground_state": {"method": "r²SCAN", "program": "dft", "energy_above_hull_meV_per_atom": 50, "magnetic_order": "ferromagnetic", "kind_of_order_is_decided_in_this_method": false}, "notes_on_the_results": {"notes": ["At Co, C and P, a coarser mesh of k-points may change the gradient by up to a quarter, or by 0.04 × 10²¹ V/m² where it is small.", "Where the asymmetry is near 1, Vzz's sign and axis say little.", "The remaining notes are on the crystal's structure and ground state.", "The magnetic order is undecided, since the lowest states are too close to rank with confidence. DFT often gives a metal weak moments that the real one lacks, so this one's may not be real."]}, "run_times": {"this_property": ["r²SCAN single point with electric field gradients, 2 runs (10 atoms, spin-polarised): 70 s (1,512 k-points) and 2.1 min (3,456 k-points) on 16 vCPUs (AMD EPYC)."]}}